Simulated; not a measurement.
{"formula": "Ti6GaN", "space_group": "R-3", "property": "magnetic ground state among collinear orders", "method": {"name": "r²SCAN", "program": "dft", "known_error": "On metals with no moment on V to Ni or in an f shell in our tests, it told rightly whether a magnet has a net moment or is an antiferromagnet in 4 of 7, gave moments to 7 of 18 that have no magnetic order, and made weak magnets' moments several times too large. Its competing phases and elements may have used one too. Put on one zero, their energies agreed within 0.13 meV per atom in nine of ten, but about one magnetic run in fifty ended in another state."}, "notes": ["The moments are spins alone, and a site's is that within a sphere whose radius is about 0.4 of its atom's shortest bond."], "caution": "Some of these results are doubtful; see the notes after them.", "values": {"magnetic_order": "antiferromagnetic", "kind_of_order_is_decided_in_this_method": false, "net_moment_μB_per_formula_unit": 0.0, "site_moments_μB": {"Ti": [0.18, -0.18]}, "list_of_orders": [{"order": "the ground state's order (spins opposed in all of the Ti–Ti pairs at 2.73 Å and all at 4.12 Å)", "energy_meV_per_magnetic_atom": -1.8}, {"order": "no moments", "energy_meV_per_magnetic_atom": 0}]}, "structure": {"cell": {"a": 7.777, "c": 6.963}, "sites": [["Ti", "18f", 0.0837, 0.2527, 0.6596], ["Ga", "3a", 0, 0, 0], ["N", "3b", 0, 0, 0.5]], "relaxed_in": "r²SCAN", "starting_structure": "a calculated one from the Alexandria database"}, "ground_state": {"method": "r²SCAN", "program": "dft", "energy_above_hull_meV_per_atom": 66}, "notes_on_the_results": {"notes": ["By their coarse meshes of k-points, the list's energies can be several meV off.", "The magnetic order is undecided, since the lowest states are too close to rank with confidence. The values are for one of them. Spins are opposed in all of the Ti–Ti pairs at 2.73 Å and in half at 2.81 Å. The spins form alternating (001) layers, 2.3 Å apart. The pairs that N bridges at over 140° are Ti–N–Ti at 4.12 Å (180°), all opposed. DFT often gives a metal weak moments that the real one lacks, so this one's may not be real.", "This is the lowest state found from 11 collinear starts. The list's distances and energies, per Ti, are from rougher runs with fewer k-points, on the structure relaxed from parallel spins. With the two compared states relaxed and with the full k-points, this state lies 1.9 meV per Ti below the state without moments."]}}